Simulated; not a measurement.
{"formula": "VPd5Cu2", "space_group": "Pbam", "property": "Bader charges", "method": {"name": "r²SCAN, with Bader's analysis of the density", "program": "our DFT code", "known_error": "In our tests on over 100 crystals, our DFT code's and VASP's mean charges of an element differed by 0.01 e in the median, and by about 0.3 e at most, in perchlorates, where our DFT code's match a calculation with all the electrons."}, "notes": ["Sites are numbered by element in the order of the structure's list, and are given only where an element's atoms differ by 0.05 e or more.", "A Bader charge is not an oxidation state: in a salt it's usually smaller, and in an alloy it also counts how the atoms share the space.", "Our own script averages the atoms' charges, and gives any maximum of the density on a bond between two like atoms of a non-metal or metalloid to those atoms.", "Electrons between the atoms, as in an electride, count as an atom's unless the density has a maximum there.", "The remaining notes are on the crystal's structure and ground state.", "r²SCAN can give a metal moments that are too large, or that the real one lacks, and can choose the wrong order."], "structure": {"cell": {"a": 5.351, "b": 10.667, "c": 3.92}, "sites": [["V", "2a", 0, 0, 0], ["Pd", "2c", 0, 0.5, 0], ["Pd", "4g", 0.0325, 0.2405, 0], ["Pd", "4h", 0.2239, 0.8839, 0.5], ["Cu", "4h", 0.2232, 0.6296, 0.5]], "relaxed_in": "r²SCAN", "starting_structure": "a calculated one from the Alexandria database"}, "values": {"mean_charges_e": {"V": 1.26, "Pd": -0.33, "Cu": 0.19}, "charges_of_unlike_sites_e": {"Pd1": -0.35, "Pd2": -0.28, "Pd3": -0.37}, "mean_basin_volumes_Å3": {"V": 9.8, "Pd": 15.8, "Cu": 11.4}}, "ground_state": {"method": "r²SCAN", "program": "our DFT code", "energy_above_hull_meV_per_atom": 28, "magnetic_order": "antiferromagnetic"}, "run_times": {"this_property": ["Our DFT code, r²SCAN single point with Bader charges (32 atoms, 210 k-points, spin-polarised): 4.3 min on 16 vCPUs (Intel Xeon)."]}}